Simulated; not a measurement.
{"formula": "Cs2PdCl4", "space_group": "P4/mmm", "property": "electronic permittivity and Born charges", "method": {"name": "HSE06 perturbation theory, with the ions held, on the structure from r²SCAN+rVV10", "program": "dft", "known_error": "In our tests of HSE06 on 19 crystals without moments, the electronic permittivity was typically 2% from the measured one, and at worst 35% too low."}, "notes": ["The indices and the reflectance, at normal incidence, hold well below the gap and above the vibrations, and the polarisability is by Clausius and Mossotti's relation. A single permittivity is a mean over directions, and the single index and the reflectance follow from the mean electronic permittivity. The principal indices are listed lowest first, and the birefringence is their spread.", "Tensors have x along a and y in the plane of a and b, and a Born tensor is that of the atom at its site's listed position, with a row for each direction of the field.", "The structure's stability wasn't tested in HSE06.", "The remaining notes are on the crystal's structure and ground state.", "In our tests on compounds of Rh, Ir, Pd, Pt or Au with oxygen or a halogen, the gap in r²SCAN+rVV10 was typically 30 to 50% narrower than HSE06's, which may itself be too wide."], "values": {"electronic_permittivity": 2.55, "refractive_index": 1.6, "principal_refractive_indices": [1.523, 1.633, 1.633], "birefringence": 0.11, "reflectance_below_the_gap": 0.053, "electronic_polarisability_Å3_per_formula_unit": 20.5, "electronic_permittivity_tensor": [[2.67, 0, 0], [0, 2.67, 0], [0, 0, 2.32]], "born_charges_e": [{"site": "Cs", "mean": 1.29, "tensor": [[0.75, 0, 0], [0, 1.64, 0], [0, 0, 1.46]]}, {"site": "Pd", "mean": 0.87, "tensor": [[1.31, 0, 0], [0, 1.31, 0], [0, 0, -0.03]]}, {"site": "Cl", "mean": -0.86, "tensor": [[-0.93, -0.32, 0], [-0.32, -0.93, 0], [0, 0, -0.72]]}]}, "measured": ["Measured on Cs2PdCl4 (phase not stated): refractive index 1.556 (least principal value).", "Measured on Cs2PdCl4 (phase not stated): refractive index 1.72 (at 589 nm, in the basal plane).", "Measured on Cs2PdCl4 (phase not stated): refractive index 1.56 (at 589 nm, along c)."], "structure": {"cell": {"a": 7.396, "c": 4.604}, "sites": [["Cs", "2e", 0, 0.5, 0.5], ["Pd", "1a", 0, 0, 0], ["Cl", "4j", 0.2218, 0.2218, 0]], "relaxed_in": "r²SCAN+rVV10", "starting_structure": "a measured one from the Crystallography Open Database"}, "ground_state": {"method": "r²SCAN+rVV10", "program": "dft", "energy_above_hull_meV_per_atom": 8, "magnetic_order": "none"}, "run_times": {"this_property": ["HSE06 single point (7 atoms, 16 k-points): 6 s on 16 vCPUs (AMD EPYC).", "HSE06 DFPT permittivity and Born charges with their ground state (7 atoms, 16 k-points, further k-points of its own for the field's response): 29 s on 16 vCPUs (Intel Xeon).", "Together these used 9.3 vCPU-minutes."]}}